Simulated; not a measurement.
{"formula": "Ca4YO(BO3)3", "space_group": "Cm", "property": "band gap", "method": {"name": "HSE06, without phonons or spin–orbit coupling, but for the values that name the coupling", "program": "dft"}, "values": {"band_gap_eV": 6.25, "gap_type": "direct", "valence_top_at": "Γ", "conduction_bottom_at": "Γ", "least_direct_gap_eV": 6.25, "band_gap_with_spin_orbit_eV": 6.25}, "structure": {"cell": {"a": 8.056, "b": 15.989, "c": 3.524, "beta": 101.22}, "sites": [["Ca", "4b", 0, 0.1121, 0], ["Ca", "4b", 0.1206, 0.317, 0.326], ["Y", "2a", 0.3615, 0, 0.6756], ["B", "2a", 0.7316, 0, 0.3722], ["B", "4b", 0.3081, 0.194, 0.7538], ["O", "2a", 0.1898, 0, 0.0958], ["O", "2a", 0.557, 0, 0.2762], ["O", "4b", 0.1494, 0.1729, 0.5569], ["O", "4b", 0.3179, 0.4254, 0.4201], ["O", "4b", 0.3297, 0.2684, 0.9514], ["O", "4b", 0.4442, 0.1411, 0.7492]], "relaxed_in": "r²SCAN", "starting_structure": "a calculated one from the Materials Project"}, "ground_state": {"method": "r²SCAN", "program": "dft", "energy_above_hull_meV_per_atom": 2, "band_gap_eV": 5.14, "magnetic_order": "none"}, "notes_on_the_results": {"notes": ["Spin–orbit coupling doesn't change the gap in r²SCAN on this structure, and so is taken not to change HSE06's."], "on_the_method": {"known_error": "In our tests on 19 crystals other than halides to which it gave over 6 eV, HSE06 missed the measured gap, mostly an edge of absorption, by 0.65 eV on average, and was usually too narrow."}}, "run_times": {"this_property": ["HSE06 single point with band energies (18 atoms, 24 k-points, bands at 3 k-points): 24 s on 16 vCPUs (AMD EPYC).", "r²SCAN+SOC single point with band energies (18 atoms, 48 k-points, with a search for the band edges over many further k-points): 56 s on 16 vCPUs (AMD EPYC).", "Together these used 21 vCPU-minutes.", "Of these, the runs added for a study of the band edges with spin–orbit coupling (methods run: r²SCAN+SOC) used 15 vCPU-minutes.", "A calculation may also rest on runs that weren't added for it."]}}